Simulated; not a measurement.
{"formula": "Ta2FeB2", "space_group": "P4/mbm", "property": "phonon-limited electrical resistivity", "method": {"name": "Harmonic phonons and their coupling to each spin's electrons by linear response in PBEsol, without spin–orbit coupling, and then the Boltzmann equation with the spins held in the ground state's order, whose result our own script scales to the converged plasma energies", "program": "dft", "known_error": "It leaves out magnons and disorder of the spins, and in our tests it gave 0.24 to 0.79 times the measured resistivities of seven magnets that are ordered at 300 K, and Fe's current a polarisation of 21%, against 77% measured in a film (arXiv:2412.20531)."}, "notes": ["The mesh of phonons stands for a supercell 12 Å wide.", "The resistivity that is given without an axis is the inverse of the conductivity's mean over directions, any mean free path is a mean too, and each plasma energy a root mean square.", "Magnons and disorder of the spins are left out. They add to the resistivity and mix the two spins' currents, the more so the nearer the ordering temperature is, which isn't calculated here. Spin–orbit coupling, which mixes the spins, is left out too, and may matter with Ta.", "A magnet's phonons are interpolated plainly, with no correction from the mesh for the Fermi surface, which can put λ a fifth or more off.", "These numbers are for spins that are held in order, which can itself make directions differ. If the real crystal orders only below 300 K, or not at all, then at 300 K its current isn't polarised, and any disordered moments may scatter more than the phonons do.", "It's in PBEsol since we don't run r²SCAN's linear response on magnets.", "The remaining notes are on the crystal's structure and ground state.", "r²SCAN can give a metal moments that are too large, or that the real one lacks, and can choose the wrong order."], "caution": "Some of these results are doubtful; see the notes after them.", "values": {"resistivity_300K_microohm_cm": 34, "resistivity_by_axis_300K_microohm_cm": {"a": 34, "c": 35}, "current_weighted_mean_free_path_300K_nm": 5.6, "size_of_the_currents_spin_polarisation_percent": 0, "carriers_by_spin": {"each": {"plasma_energy_eV": 2.4, "states_at_fermi_level_per_eV_per_atom": 0.19, "electron_phonon_coupling_lambda": 0.34, "transport_electron_phonon_coupling": 0.37}}}, "structure": {"cell": {"a": 5.884, "c": 3.252}, "sites": [["Ta", "4g", 0.1811, 0.6811, 0], ["Fe", "2b", 0, 0, 0.5], ["B", "4h", 0.3916, 0.8916, 0.5]], "relaxed_in": "r²SCAN", "starting_structure": "a calculated one from the Materials Project"}, "ground_state": {"method": "r²SCAN", "program": "dft", "energy_above_hull_meV_per_atom": 0, "magnetic_order": "antiferromagnetic"}, "notes_on_the_results": {"notes": ["The values aren't for the structure given, but for the one to which it relaxes again in PBEsol, where its volume is 2.2% smaller and its cell's proportions change by 2%. The moments within its atoms' spheres are 26% below the ground state's.", "The two spins conduct alike along every direction, so the current isn't polarised.", "Any mean free path isn't scaled to the converged plasma energies, and its convergence wasn't checked. With an eighth of the points on the mesh for the Fermi surface, the resistivity differs by up to 1%. For any spin that carries much of the current, the full mesh's density of states is within 3% of the converged one. The phonons' own mesh wasn't refined. At q = (0, 0, 0.5), q = (0.5, 0, 0) and q = (0.5, 0.5, 0.5) in the reciprocal axes of the cell that is given, where a distortion would double the primitive cell, the phonons are merely interpolated, so an instability there could be missed."]}, "run_times": {"this_property": ["PBEsol single point, 2 runs (10 atoms, spin-polarised): 8 s (80 k-points) and 27 s (784 k-points) on 4 vCPUs (AMD EPYC).", "PBEsol relaxation (10 atoms, 350 k-points, spin-polarised, 6 steps): 11 s on 16 vCPUs (AMD EPYC).", "PBEsol DFPT electron–phonon coupling with its ground state and Boltzmann resistivity (10 atoms, 324 k-points, 12-point q-mesh, 6,144-point fine k- and q-mesh, spin-polarised): 34 min on 60 vCPUs (Intel Xeon).", "Together these used 34 vCPU-hours."]}}